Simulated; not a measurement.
{"formula": "Ag2BiSbSe4", "space_group": "Imma", "property": "point defect", "of": {"defect": "Ag vacancy", "site": ["Ag", "4a", 0, 0, 0]}, "method": {"name": "r²SCAN supercell at one k-point, searched from several starting structures in PBEsol, corrected for its size, and set against HSE06's band edges", "program": "VASP 6.6.1, with our DFT code for the band edges and the permittivity, and pydefect 0.10.1 for the correction"}, "notes": ["The remaining notes are on the crystal's structure and ground state.", "r²SCAN puts Cu's and Ag's filled d levels too high, so such a compound's gap is typically 0.6 to 1.1 eV too narrow, and can close."], "values": {"host_band_gap_eV": 0.66, "stable_charges": [0, -1], "transition_levels": [{"charges": "0/-1", "above_valence_band_eV": 0.0, "below_conduction_band_eV": 0.66, "kind": "shallow acceptor"}], "formation_energy_with_fermi_level_at_valence_band_top_eV": {"0": -0.04, "-1": -0.04}, "formation_energy_with_fermi_level_in_mid_gap_eV": -0.37, "growth_for_these_energies": {"favours_the_defect": "most", "chemical_potentials_from_elements_at_0_K_eV": {"Ag": -0.19}, "in_equilibrium_with": ["the phases into which the crystal would decompose, in its place", "solid AgBiSe₂ from the Materials Project", "solid AgSe₂ (structure by analogy)", "solid Bi₂Se₃ from the Materials Project"]}, "opposite_growth": {"chemical_potentials_from_elements_at_0_K_eV": {"Ag": 0.0}, "in_equilibrium_with": ["the phases into which the crystal would decompose, in its place", "elemental Ag"], "adds_to_formation_energy_eV": 0.19}}, "structure": {"cell": {"a": 8.181, "b": 8.224, "c": 11.604}, "sites": [["Ag", "4a", 0, 0, 0], ["Ag", "4c", 0.25, 0.25, 0.25], ["Bi", "4b", 0, 0, 0.5], ["Sb", "4d", 0.25, 0.25, 0.75], ["Se", "8h", 0, 0.0015, 0.246], ["Se", "8i", 0.2419, 0.25, 0.0007]], "relaxed_in": "r²SCAN", "starting_structure": "a calculated one from the Alexandria database"}, "ground_state": {"method": "r²SCAN", "program": "our DFT code", "energy_above_hull_meV_per_atom": 18, "magnetic_order": "none"}, "notes_on_the_results": {"notes": ["Charges from +1 to −1 were calculated, in a supercell of 64 atoms whose images lie 11.6 Å apart. There, at one mean-value k-point, away from Γ, VASP relaxed seven defect structures with PBEsol, and then, with r²SCAN, the best at each charge that the defect held. A relaxation stops, often at its first step in the second functional, once it is predicted to gain under 4 meV more in the first or 8 meV in the second, and that gain is counted. One that runs out of steps may have up to 50 meV left. The size correction (after Kumagai and Oba) uses a static permittivity of 80 to over 200 by axis. Of two sites it is on the one that is lowest at a charge of −1, by 0.07 eV in PBEsol. Its other charges were started only there, and on another site its levels may differ.", "Aligned by the mean electrostatic potential, HSE06's valence-band top lies 0.22 eV below r²SCAN's, and its conduction-band bottom 0.07 eV above r²SCAN's, whose gap is 0.37 eV with the supercell's settings. These values leave out spin–orbit coupling, which narrows the ground state's gap by 0.08 eV. Unless it is said below, a deep level stays put while those edges move, so its depth changes by that edge's shift.", "The level (0/−1) is shallow: no deeper state of its hole was found by a search that began in PBEsol, and a hydrogen-like model with a calculated band mass of 0.31 free-electron masses binds it by under 0.01 eV.", "At a charge of −1, its 6 nearest Se (at first 2.85 Å away) move by under 0.05 Å on average.", "These energies put the crystal 18 meV per atom above its competing phases of other formulas, which is within the functional's error, so it is taken as level with them, which narrows the chemical potentials' range or fixes them.", "When neutral it costs about nothing, so it mixes freely with the host."], "on_the_method": {"known_error": "This sort of defect wasn't checked systematically, but donors' levels deeper than 0.1 eV were 0.4 eV from measured ones on average, and anion vacancies' 0.6 eV; formation energies were 0.5 eV off for Schottky and Frenkel pairs, nearly all in halides, and a like calculation of neutral oxygen vacancies was 0.8 eV off."}}, "run_times": {"this_property": ["Our DFT code, HSE06 single point with band energies (16 atoms, 48 k-points, bands at 9 k-points): 6.2 min on 16 vCPUs (Intel Xeon).", "Our DFT code, HSE06 single point (16 atoms, 48 k-points): 3.6 min on 16 vCPUs (Intel Xeon).", "Our DFT code, r²SCAN single point with band energies (16 atoms, 48 k-points, bands at 4 k-points): 32 s on 4 vCPUs (Intel Xeon).", "Our DFT code, r²SCAN DFPT Γ-point phonons, permittivity and Born charges with their ground state (16 atoms, 72 k-points, 7×7×7 k-mesh for the density and further k-points of its own for the field's response): 9.0 min on 16 vCPUs (Intel Xeon).", "Our DFT code, r²SCAN DFPT Γ-point phonons with their ground state (16 atoms, 6×6×6 k-mesh): 6.0 min on 16 vCPUs (Intel Xeon).", "pydefect, finite-size charge corrections, 6 runs: 3 to 4 s each on 4 vCPUs (AMD EPYC), summing to 19 s.", "Its runs, timed or not, include those on the perfect crystal, and any on an element, but not those behind its hull of competing phases."]}}